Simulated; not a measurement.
{"formula": "MnNi4Ga", "space_group": "C2/m", "property": "magnetic ground state among collinear orders", "method": {"name": "r²SCAN", "program": "dft", "known_error": "On metals of V to Ni other than oxides and halides in our tests, it told rightly whether a magnet has a net moment or is an antiferromagnet in 82 of 96, made strong magnets' net moments 14% too large on average, and gave moments to 13 of 22 that have no magnetic order. Its competing phases and elements may have used any of our builds. Put on one zero, their energies agreed within 0.13 meV per atom in nine of ten, but about one magnetic run in fifty ended in another state."}, "notes": ["The moments are spins alone, and a site's is that within a sphere whose radius is about 0.4 of its atom's shortest bond.", "A label such as Ni1 counts that element's sites, in the structure's order.", "Plain r²SCAN's moments in the antiferromagnetic metals that we tested were about right where the measured ones are large, but 1 to 2 μB too high where those are about 2 μB or less. Plain r²SCAN also gives moments, small or large, to many metals that have no magnetic order."], "caution": "Some of these results are doubtful; see the notes after them.", "structure": {"cell": {"a": 8.069, "b": 3.451, "c": 5.166, "beta": 108.55}, "sites": [["Mn", "2a", 0, 0, 0], ["Ni", "4i", 0.3321, 0, 0.1656], ["Ni", "4i", 0.3344, 0, 0.6651], ["Ga", "2c", 0, 0, 0.5]], "relaxed_in": "r²SCAN", "starting_structure": "a calculated one from the Alexandria database"}, "values": {"magnetic_order": "antiferromagnetic", "kind_of_order_is_decided_in_this_method": true, "net_moment_μB_per_formula_unit": 0.0, "site_moments_μB": {"Mn": [3.49, -3.49], "Ni1": [0.22, -0.22], "Ni2": [0.37, -0.37], "Ga": [0.03, -0.03]}, "list_of_orders": [{"order": "the ground state's order (spins opposed in none of the Mn–Mn pairs at 3.45 Å, all at 4.40 Å and none at 5.16 Å)", "energy_meV_per_magnetic_atom": -37}, {"order": "spins opposed in none of the Mn–Mn pairs at 3.45 Å, all at 4.40 Å and all at 5.16 Å", "energy_meV_per_magnetic_atom": -0.2}, {"order": "parallel spins", "energy_meV_per_magnetic_atom": 0}, {"order": "spins opposed in half of the Mn–Mn pairs at 3.45 Å, 3/4 at 4.40 Å and none at 5.16 Å", "energy_meV_per_magnetic_atom": 43}, {"order": "spins opposed in all of the Mn–Mn pairs at 3.45 Å, half at 4.40 Å and all at 5.16 Å", "energy_meV_per_magnetic_atom": 126}]}, "ground_state": {"method": "r²SCAN", "program": "dft", "energy_above_hull_meV_per_atom": 71}, "notes_on_the_results": {"notes": ["By their coarse meshes of k-points, the list's energies can be several meV off.", "Spins are parallel out to 3.45 Å, and opposed in all of the Mn–Mn pairs at 4.39 Å and in none at 5.17 Å. The spins form alternating (100) layers, 3.8 Å apart.", "This is the lowest state found from eight collinear starts. The list's distances and energies, per Mn, are from rougher runs with fewer k-points, on the structure relaxed from parallel spins. With the two compared states relaxed and with the full k-points, this state lies 41 meV per Mn below parallel spins. The list leaves out further states, from +110 up."]}}